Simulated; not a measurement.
{"title": "Electromigration: the electrons' wind on Si as it jumps into a vacancy of NiSi", "method": "Plane-wave PAW DFT, at 570 eV with a Fermi–Dirac smearing of 0.1 eV and no spin–orbit coupling, in a cell of 128 sites at the cold lattice. r²SCAN relaxed this named jump's ends, from shaken starts, and its path, by a nudged elastic band of five images that also tried three routes to the side, and searched its start and top for lower electronic states. Other routes through the crystal weren't searched here. On a spline through that band, and with no further relaxation, 9 images gave self-consistent Hamiltonians on 4×4×4 k-points, which the program projected on s, p and d orbitals on 2×2×2. The highest energy is that of a parabola through the top three. The wind is from our own script, and not from that program. It sets each Hamiltonian into the infinite crystal, solves for the scattered waves at the Fermi level (broadened by 0.06 eV) to all orders, fills them as a current would with one relaxation time for all, and sums their work on the atom and its yielding neighbours. Between images it interpolates the Hamiltonians by a cubic, and takes more points of that wherever the force peaks. PBEsol, RPBE and LAK take the same path, scaled to each one's own volume of the crystal, and start from the same spin state. This is a jump in the bulk, whereas atoms in a thin line mostly move along its boundaries and faces. LAK's energies aren't given.", "our tests": "From cells of 64 sites to ones of 108 or 125, r²SCAN's K changed by 1 to 11% for the own atoms of Al, Cu and Mo, by 9 µΩ·cm (over half of a value near zero) for Rh's, and by 40% for Ni in NiAl. From about 100 sites to twice as many, it changed by 7% for that jump and by 4% for one of Al in CuAl2. Twice as many images changed it by 2% or less for Mn in Cu and Nb in Al3Nb, by 3 and 12 µΩ·cm (17% and nearly all, of values near zero) for Ir in IrAl and Rh in RhSi, and by 6 to 48% for Co in Cu, Rh, Ir, W and Co2Si, whose electronic state seems to switch on the way. A band of 11 images changed it by at most 5% in five crooked jumps, and twice the broadening raised Mo's by 11%. On unrelaxed jumps in PBEsol, a rough second route through the program's own linear response gave the force at the top within about 15% in Cu and Al and 35% in Mo. The single relaxation time is untested, and matters most where electrons and holes nearly cancel.", "lab check": "This method missed its lab check. Against 14 firmly measured effective charges times resistivities, nearly all in noble or simple metals, the main method had the wrong sign in 1 (sodium, whose cold cell distorted), and erred by a factor of 1.7 on average, with a wrong sign counted as tenfold. Against 14 less certain ones it had the wrong sign in 4, and the factor was 3.3. In transition metals its sign was wrong in 3 of 4. Most measurements include the direct force, and laboratories differ severalfold. We found none for Ru, Mo, Rh, Ir, W or a compound.", "host": {"formula": "NiSi", "structure": "MnP type", "space group": "Pnma (62)", "a, b and c in r²SCAN, Å": [5.112, 3.343, 5.573]}, "jump": {"sites": "from the Si site to another", "length, Å": 2.64, "in units of a, b and c": [-0.36, -0.5, -0.17], "its path, in r²SCAN": "With its copies this jump leads only along chains. By itself it then carries matter only that way, so K along the jump needn't be that of the drift."}, "result": {"about": "K is the current's work over the whole jump, divided by the jump's length, the charge e and the current density. It's negative where the atom is pushed along the electrons' flow, towards the anode, and K over the metal's resistivity is the wind's part of this jump's effective charge Z*. The field's direct force isn't in it. An element's measured Z* combines all the jumps that carry it through the crystal, and a solute's also has the flow of vacancies around it.", "the wind's coefficient K, in µΩ·cm, for a current along the jump": {"r²SCAN": -74, "PBEsol": -66, "RPBE": -76, "LAK": -83}, "K with the Fermi level 0.05 eV lower and higher, in r²SCAN": [-72, -74], "direction": "As calculated, with the current along the jump, the wind pushes it along the electrons' flow in each method, and their range is 23% of their mean. K's real sign may be the opposite, since this method often had the wrong sign against the few, uncertain measurements in transition metals.", "K for other currents, over the jump's length in their direction, in r²SCAN": {"along a": -56, "along b": -120}, "the size of its mean force at 10 MA/cm², in r²SCAN, eV/µm": 0.074, "the highest energy over the start, with no current, eV": {"r²SCAN": 0.99, "PBEsol": 0.98, "RPBE": 0.9}, "rates": {"about": "The common logarithm of (kT/h) exp(−E/kT), per second, for this jump once the vacancy is there, with the highest energy as E. The prefactor is assumed, so it may be a power of ten or two off. In our tests, larger cells changed such barriers by up to 7%, or by up to about 2.5 powers of ten at 105 °C.", "105 °C": {"r²SCAN": -0.3, "PBEsol": -0.2, "RPBE": 0.9}, "400 °C": {"r²SCAN": 5.7, "PBEsol": 5.8, "RPBE": 6.4}}}, "along the path, in r²SCAN": {"the atom's progress along the jump at each image, Å": [0.11, 0.39, 0.69, 1.0, 1.32, 1.66, 1.95, 2.23, 2.53], "energy at each image, eV": [0.0, 0.15, 0.54, 0.92, 0.98, 0.87, 0.57, 0.18, 0.0], "K in each stretch between images, µΩ·cm": [-10, -15, -47, -103, -168, -181, -80, -24], "its nearest atoms in r²SCAN, Å": {"at the start": ["1 Ni at 2.26", "1 Ni at 2.29", "1 Ni at 2.31", "1 Ni at 2.35", "1 Ni at 2.40", "1 Ni at 2.47", "1 Si at 2.58"], "at the top": ["1 Ni at 2.13", "1 Ni at 2.15", "1 Si at 2.46"]}, "the whole defect's resistivity, µΩ·cm per at.%": {"by our script, with Ziman's formula, along the jump": {"at the start": 12.6, "at the middle image": 15.0}, "at the start, as a mean over directions": {"by that formula": 13.1, "by the program's own solver, in r²SCAN": 13.4}}}, "series": ["The electrons' wind on the host atoms in conductors for wiring"], "structures, in r²SCAN": {"crystal": {"primitive vectors, Å": [[0.0, -3.3428, 0.0], [-5.1118, 0.0, 0.0], [0.0, 0.0, -5.5733]], "atoms, Å": ["Ni -5.0729 -2.5071 -1.7332", "Ni -2.5949 -0.8357 -4.5198", "Ni -0.039 -0.8357 -3.8401", "Ni -2.517 -2.5071 -1.0535", "Si -4.1978 -2.5071 -5.1098", "Si -3.47 -0.8357 -2.3232", "Si -0.914 -0.8357 -0.4635", "Si -1.6419 -2.5071 -3.2501"], "supercell, in primitive vectors": [[-2, 2, 0], [-2, -2, 0], [2, 0, 2]]}, "the jump's two sites, Å": [[-4.1978, -2.5071, -5.1098], [-6.0259, -4.1785, -6.0368]], "the atom and its nearest at the start, from its first site": ["Si -0.084 -0.064 -0.035", "Ni -0.919 -1.672 1.32", "Ni 1.674 0.001 -1.507", "Ni -0.822 0.021 -2.224", "Ni -0.95 1.679 1.274", "Ni 1.587 -1.673 0.596", "Ni 1.582 1.647 0.589", "Si -1.818 1.617 -0.934", "Si -2.52 -0.033 1.814", "Si -0.083 -3.282 -0.034", "Si 2.556 -0.002 1.86", "Si 0.705 -1.673 -2.763", "Si 0.716 1.665 -2.792", "Si 0.728 -1.672 2.806", "Si -0.009 3.334 -0.005", "Si 0.727 1.672 2.787", "Ni -0.873 0.018 3.381", "Ni -3.439 0.054 -1.521", "Si 3.272 -1.673 -0.916", "Ni -3.5 -1.671 0.588"], "the atom and its nearest at the top, from its first site": ["Si -1.122 -0.521 -0.296", "Ni -0.952 -1.775 1.418", "Ni -0.86 0.082 -2.341", "Si -1.82 1.737 -0.969", "Ni -0.988 1.576 1.213", "Ni -3.356 0.007 -1.512", "Si -2.548 -0.011 1.907", "Ni -3.422 -1.632 0.572", "Si -0.063 -3.293 -0.029", "Ni 1.618 0.008 -1.509", "Ni 1.564 -1.704 0.611", "Si 0.666 -1.651 -2.749", "Ni -3.51 1.662 0.588", "Ni -0.819 -3.394 -2.229", "Ni 1.608 1.72 0.595", "Ni -0.854 0.001 3.385", "Si -2.575 -0.007 -3.737", "Si 0.725 1.684 -2.789", "Si 0.765 -1.677 2.81", "Si -2.566 -3.346 1.86", "Ni -3.438 -3.4 -1.524"]}, "run_times": ["r²SCAN relaxation of the perfect crystal (8 atoms): 19 s on 8 vCPUs (AMD EPYC).", "r²SCAN relaxations and nudged elastic band in the DFT code (127 atoms): 3,394 s on 16 vCPUs (AMD EPYC).", "r²SCAN single points along a jump, with their models in local orbitals, in the DFT code (127 atoms): 2,859 s on 32 vCPUs (AMD EPYC).", "PBEsol stresses of the perfect crystal, for its volume, in the DFT code (8 atoms): 35 s on 8 vCPUs (AMD EPYC).", "PBEsol single points along a jump, with their models in local orbitals, in the DFT code (127 atoms): 3,057 s on 32 vCPUs (AMD EPYC).", "RPBE stresses of the perfect crystal, for its volume, in the DFT code (8 atoms): 35 s on 8 vCPUs (AMD EPYC).", "RPBE single points along a jump, with their models in local orbitals, in the DFT code (127 atoms): 3,486 s on 32 vCPUs (Intel Xeon).", "LAK stresses of the perfect crystal, for its volume, in the DFT code (8 atoms): 39 s on 8 vCPUs (AMD EPYC).", "LAK single points along a jump, with their models in local orbitals, in the DFT code (127 atoms): 4,188 s on 32 vCPUs (Intel Xeon).", "r²SCAN residual resistivity in the DFT code (127 atoms): 376 s on 16 vCPUs (AMD EPYC)."]}